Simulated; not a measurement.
{"material": "amorphous Ta₇₁Ge₅Te₂₄ oxide", "nominal_atomic_percent": {"Ge": 1.49, "O": 70.19, "Ta": 21.16, "Te": 7.15}, "how_its_cells_were_made": "The learned potential PET-MAD-S 1.6 cooled 6 melts of about 100 atoms (starting temperature 4200 to 4300 K) at 91 to 94 K/ps, with its pressure corrected to DFT's, to 45% of their starting temperature, and then to 300 K in a few ps. VASP, in r²SCAN+rVV10 without spin, then relaxed each glass's atoms and volume at 0 K. Springs kept the hot anions from pairing. So fast a quench leaves more disorder than a real glass has, and the composition may really crystallise or unmix.", "cell": "Number 6 of 6. One cell's values scatter about the glass's.", "atoms_in_the_cell": {"Ge": 2, "O": 68, "Ta": 20, "Te": 7}, "structure": {"method": "A learned potential's quench, last relaxed in r²SCAN+rVV10 by our DFT code.", "cubic_cell_side_angstrom": 11.132, "positions_angstrom": {"Ge": [[8.75, 5.97, 6.69], [4.03, 7.14, 1.06]], "O": [[3.59, 3.04, 4.29], [0.24, 4.4, 4.02], [2.54, 3.47, 10.59], [1.85, 10.77, 0.23], [0.53, 7.24, 3.6], [5.22, 4.4, 10.88], [9.88, 10.92, 1.37], [1.91, 5.25, 8.45], [10.89, 5.1, 10.07], [7.55, 5.44, 0.63], [4.09, 6.51, 9.03], [9.58, 2.74, 2.25], [5.33, 7.66, 0.01], [4.3, 8.13, 6.6], [4.89, 6.43, 2.43], [8.28, 7.43, 7.48], [2.5, 8.63, 8.52], [6.66, 7.79, 5.43], [2.47, 2.04, 1.66], [8.5, 3.32, 0.2], [0.46, 7.66, 0.4], [6.45, 8.73, 8.8], [1.26, 1.88, 4.25], [8.77, 9.36, 5.58], [4.71, 9.39, 4.09], [8.33, 10.32, 7.82], [9.05, 1.52, 7.17], [2.84, 2.43, 6.85], [3.54, 5.52, 6.31], [9.37, 8.8, 2.94], [7.93, 3.43, 8.72], [3.15, 8.64, 1.46], [11.01, 8.09, 8.68], [0.25, 3.29, 6.61], [10.04, 5.3, 7.63], [7.21, 4.17, 3.11], [7.44, 4.99, 6.21], [8.98, 3.31, 4.94], [11.01, 10.65, 7.77], [5.7, 10.8, 11.02], [5.3, 4.72, 4.64], [9.89, 5.68, 2.22], [8.87, 7.34, 10.35], [6.28, 10.39, 6.08], [6.85, 5.92, 9.34], [0.04, 9.35, 5.58], [7.62, 0.75, 1.24], [2.38, 0.57, 9.04], [2.67, 5.52, 3.51], [0.17, 1.81, 0.38], [3.04, 5.95, 0.3], [4.14, 0.66, 5.39], [3.87, 1.21, 10.79], [1.43, 7.4, 6.56], [0.69, 2.56, 9.16], [7.08, 10.26, 3.28], [7.57, 8.91, 0.59], [4.66, 0.7, 2.88], [2.14, 10.7, 3.04], [6.77, 1.67, 4.43], [4.35, 3.95, 8.28], [5.85, 2.95, 6.4], [4.74, 0.04, 8.28], [6.4, 2.26, 10.31], [10.19, 0.89, 5.04], [2.19, 10.43, 6.59], [9.03, 1.14, 9.95], [9.48, 6.61, 5.19]], "Ta": [[10.17, 8.17, 4.51], [0.34, 4.22, 8.4], [8.26, 9.98, 1.87], [2.82, 1.37, 3.28], [9.72, 10.9, 6.48], [1.83, 1.74, 10.6], [7.25, 8.99, 6.99], [3.08, 6.97, 7.51], [10.66, 7.0, 10.15], [3.68, 4.81, 9.86], [10.85, 2.74, 4.95], [9.48, 1.55, 0.68], [8.6, 4.4, 1.88], [6.95, 7.63, 10.22], [7.04, 4.25, 10.27], [4.16, 3.73, 6.32], [7.12, 3.52, 4.96], [3.32, 0.62, 7.08], [1.01, 9.06, 7.43], [5.77, 0.02, 4.38]], "Te": [[1.48, 9.59, 1.64], [5.73, 1.38, 0.73], [4.23, 4.56, 3.03], [0.77, 5.59, 2.68], [4.9, 7.71, 4.8], [3.96, 10.59, 9.96], [7.77, 1.51, 8.57]]}}, "density": {"method": "The volume that VASP's r²SCAN+rVV10 gave after the learned potential's quench.", "known_error": "It was 4% from the measured density (root mean square) in 45 oxide glasses and dense films.", "g_per_cm3": 6.92}, "thermal_conductivity": {"method": "Calculated by the harmonic theory of Allen and Feldman, in r²SCAN+rVV10 without spin, by our plane-wave PAW DFT code. That relaxed the cell's atoms again at its volume, to 0.003 eV/Å, and found its force constants by perturbation theory, at 500 eV and Γ. They were interpolated to 4×4×4 wavevectors, with the long-ranged forces of the Born charges. A mode's diffusivity sums its couplings to the others by the heat flux, and we gave that sum's delta function a Gaussian's standard deviation of 1.1 meV, which is four spacings of the lower half of the modes. The modes have Bose–Einstein statistics, and the structure is frozen at every temperature. Anharmonicity, the long free paths of sound waves, any electrons' heat and a film's interfaces are left out.", "known_error": "It usually reads low, and it failed its check on films. For about 55 bulk oxide glasses at room temperature, it gave a median 0.8 of the measured value, and 0.65 to 1.1 for eight in ten. About a quarter of those were measured as diffusivities, which we multiplied by our own heat capacities. For 19 oxide and nitride films the median was 0.8 too, but that range was 0.5 to 1.6, and it predicted the changes between one laboratory's films no better than assuming none. In–Zn and In–Ga–Zn oxides read 0.45 to 0.75, and no oxide of Hf or Zr could be checked. Other temperatures are nearly unchecked, and the cold values can be much lower still, as Si₃N₄'s was at 100 K.", "at_300_k_w_per_m_k": 0.631, "along_x_y_and_z_at_300_k_w_per_m_k": [0.65, 0.664, 0.579], "by_temperature_w_per_m_k": {"100 K": 0.355, "150 K": 0.463, "200 K": 0.537, "250 K": 0.591, "300 K": 0.631, "400 K": 0.683, "500 K": 0.714, "600 K": 0.733}}, "dielectric_response": {"method": "Perturbation theory in r²SCAN+rVV10 by our DFT code, on a shifted 2×2×2 mesh, with the ions' part from the harmonic modes at Γ. One soft mode can dominate that part in a cell.", "known_error": "These weren't themselves checked against measurements. In 356 oxide cells both constants were a median 2% above those of a method in VASP, whose static constant erred by about 25% against measured oxides. That one was 1.6 to 1.8 times too high for five of nine films with much La or Zr, and only 0.4 to 0.6 of the four highest measured constants, those of Nb₂O₅, SrTa₂O₆, LaLuO₃ and a bismuth borate.", "electronic_dielectric_constant": 4.3, "static_dielectric_constant": 18.7, "mean_born_charges_e": {"Ge": 4.23, "O": -2.41, "Ta": 6.23, "Te": 4.4}}, "run_times": ["r²SCAN+rVV10 relaxation, perturbation theory with a field and Allen–Feldman sums in our DFT code (97 atoms): 611 s on 16 vCPUs (AMD EPYC)."]}